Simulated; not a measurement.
{"material": "amorphous SiO₂/largely crystalline HfO₂ with an oxide layer of 75% Ba and 25% Ag", "family": "dipole layers between amorphous silica and largely crystalline hafnia", "design": {"dopant": "Ba", "codopant": "Ag", "share": 25}, "added_cations_1e14_per_cm2": {"Ag": 1.81, "Ba": 5.44}, "method": "Learned potentials made this structure. NEP89 quenched the two films, and PET-MAD relaxed them, and then, with every mass set to 25 u, melted the middle of the stack at 5000 K, held it at 3200 K for 4.5 ps, cooled it to 1400 K in 9 ps and then to 100 K, and relaxed it. r²SCAN at 500 eV (PAW, Γ point, dipole correction) then relaxed it for up to 12 steps, towards 0.12 eV/Å. Atoms tagged 0 stayed where the potentials put them, and those tagged 2 moved as one body. The undoped stacks' and crystalline oxides' values were calculated beforehand in the DFT code, with the same PAW files. A threshold shift is the vacuum step of a blank, which is the same stack with a layer of HfO₂, less this stack's.", "check_against_measurements": "This method missed its check: for six elements, differences between mean shifts were 0.32 V off, where 0.25 was allowed and predicting no change gives 0.44. That supports a large change's direction, and not its size. The other quantities are unchecked. No measured shift was compared for Ag. No measured shift was compared for Ba.", "limits": "There is no silicon channel, gate metal or fixed charge, and the layer was put at the interface by hand. The potentials have no explicit long-range electrostatics. PET-MAD's energies favour large dipoles more than r²SCAN's do, so it probably exaggerates differences between layers. The slab's free faces can set its gap. The melt's height is fixed by an assumed volume for each oxide, which the added thickness mostly repeats.", "note": "This is one small glass. Its step scatters from glass to glass by 0.6 to 1.2 V, depending on the layer, so only the mean of many is a prediction. A state's shares are as the DFT code divides it among the atoms, and another division would give other shares.", "zero_of_the_shifts": "The blank only adds HfO₂ to HfO₂, which should shift nothing, yet its vacuum step lies 0.26 ± 0.05 V from that of the stack with no layer, for an unknown cause. So the zero of these shifts is unsure by about that much, and those from the blank were mostly more negative than the measured ones.", "threshold_shift_of_all_cells_V": {"mean": -1.365, "standard_error": 0.095, "cells": 126, "mean_from_the_stack_with_no_layer": -1.102}, "r2SCAN": {"vacuum_step_hafnia_less_silica_eV": 0.443, "slab_gap_eV": 2.61, "highest_filled_state_shares": {"O": 0.95, "Si": 0.0, "Hf": 0.04, "Ba": 0.01, "Ag": 0.0}, "lowest_empty_state_shares": {"O": 0.44, "Si": 0.04, "Hf": 0.02, "Ba": 0.07, "Ag": 0.43}, "threshold_shift_V": -1.47, "largest_force_left_eV_per_angstrom": 0.638, "dopants": {"Ag": {"effective_coordination_number": 2.29, "oxygen_bond_angstrom": 2.166, "share_of_its_oxygens_on_Si": 0.67, "share_of_its_oxygens_on_Hf": 0.33}, "Ba": {"effective_coordination_number": 5.1, "oxygen_bond_angstrom": 2.667, "share_of_its_oxygens_on_Si": 0.48, "share_of_its_oxygens_on_Hf": 0.52}}, "Si_O_Si_bridges": 45, "oxygens_on_one_Si": 6, "O_O_bonds": 0}, "structure_from_the_learned_potentials": {"cell_angstrom": [10.5, 10.5, 29.0], "elements": "O Si O Si O O O O O O Si O Si O O O O Si O Si O O O Si O O Si O O O O Si Si Si O O Si O Si O O O O O O O Si Si Si O Si O Si Si O Si O O O O Si O Si Si O O O O O O Si O O Hf O O O O O O O Hf O O Hf O O Hf Hf Hf Hf O O O O O Hf O O O O O Hf O Hf Hf Hf O Hf O Hf Hf O O O Hf O Hf Hf O O O O Hf O O O O O O Hf O O Hf O O Hf O O Hf Hf O O O O Ba Ba Ba O O Ba O O Ag O O Ag Ba Ba", "tags": "100011000101101101011011100110011111000111001110001001111000010000000100112112122211122211122211212112212121122112112112212212222112221121122211111111111111111", "positions_angstrom": [[1.428, 3.369, 9.922], [8.499, 0.38, 6.298], [6.005, 5.307, 7.89], [9.253, 5.872, 6.833], [7.116, 2.99, 11.529], [7.3, 3.592, 9.149], [2.183, 1.842, 8.079], [8.112, 10.235, 7.741], [0.698, 2.908, 6.158], [5.781, 9.271, 9.443], [9.8, 2.844, 7.005], [0.41, 5.782, 10.015], [0.99, 1.984, 9.204], [5.594, 0.103, 7.271], [3.969, 2.828, 11.987], [8.532, 0.665, 11.454], [1.512, 9.627, 7.747], [4.214, 1.218, 12.064], [10.091, 1.973, 8.342], [9.48, 6.516, 9.736], [4.771, 4.193, 9.961], [7.318, 10.379, 5.286], [6.777, 1.042, 9.614], [4.216, 4.366, 11.495], [5.904, 0.916, 12.201], [7.854, 5.862, 6.0], [1.434, 7.113, 5.984], [10.474, 9.645, 12.261], [3.064, 8.61, 9.632], [1.994, 0.681, 5.718], [9.397, 4.352, 7.371], [9.721, 8.155, 12.401], [10.164, 0.604, 11.642], [10.045, 3.305, 12.55], [8.243, 8.241, 13.097], [3.51, 0.67, 13.372], [5.011, 2.874, 6.083], [5.503, 6.865, 5.782], [4.252, 7.87, 5.79], [8.305, 5.516, 10.413], [0.239, 7.232, 13.185], [0.632, 0.869, 10.354], [9.069, 6.907, 8.096], [4.816, 9.271, 5.074], [9.365, 7.787, 10.753], [4.548, 8.7, 11.763], [8.065, 3.888, 10.502], [2.5, 8.381, 8.139], [2.096, 2.129, 6.474], [8.59, 2.023, 6.275], [4.329, 9.405, 10.344], [5.71, 4.23, 5.502], [5.738, 3.947, 8.766], [1.337, 4.694, 10.842], [9.486, 3.299, 10.973], [7.097, 1.364, 11.167], [0.798, 4.318, 12.343], [1.685, 7.072, 7.603], [0.053, 6.23, 5.865], [9.991, 10.393, 5.992], [1.025, 9.971, 6.217], [5.217, 5.159, 12.439], [6.66, 10.376, 8.453], [6.28, 5.552, 6.289], [3.852, 8.416, 7.257], [5.303, 1.534, 5.201], [3.381, 3.003, 6.049], [5.571, 2.79, 7.627], [1.128, 8.597, 5.389], [0.018, 1.738, 12.778], [5.718, 0.02, 5.648], [2.946, 6.941, 5.298], [4.276, 2.299, 19.133], [8.036, 9.36, 18.387], [6.39, 9.248, 22.106], [1.448, 2.557, 19.832], [1.348, 7.836, 19.659], [6.387, 4.001, 22.107], [1.238, 9.445, 15.921], [8.14, 3.675, 23.918], [8.139, 8.926, 23.919], [4.637, 5.115, 22.4], [1.093, 10.427, 20.33], [4.468, 9.406, 15.685], [10.099, 1.168, 19.548], [9.888, 9.249, 22.102], [1.146, 1.233, 23.865], [8.138, 10.364, 22.392], [1.027, 4.082, 18.624], [2.777, 1.008, 19.738], [8.171, 4.299, 18.34], [9.891, 1.274, 21.911], [4.64, 1.233, 23.865], [2.886, 4.002, 22.108], [6.398, 5.469, 18.155], [9.924, 8.459, 18.187], [4.64, 10.363, 22.393], [4.572, 0.121, 20.396], [1.137, 3.673, 23.925], [9.648, 3.014, 18.885], [6.881, 8.318, 17.057], [6.389, 6.525, 21.916], [2.888, 7.779, 23.497], [8.159, 5.34, 20.232], [2.888, 2.526, 23.492], [4.848, 4.044, 18.327], [9.889, 2.528, 23.493], [9.112, 3.762, 13.733], [1.386, 9.198, 17.833], [1.134, 8.926, 23.919], [1.138, 5.114, 22.4], [10.02, 6.93, 19.736], [2.979, 7.741, 17.695], [2.891, 1.279, 21.905], [8.107, 0.246, 20.196], [3.006, 6.664, 19.573], [4.634, 3.673, 23.921], [6.425, 6.584, 19.856], [4.748, 8.922, 17.573], [9.892, 3.998, 22.106], [8.132, 1.236, 23.863], [1.094, 5.426, 20.244], [1.145, 6.486, 23.869], [1.137, 10.365, 22.392], [6.723, 2.966, 18.925], [2.893, 6.529, 21.913], [2.887, 9.253, 22.11], [9.888, 6.525, 21.915], [8.14, 6.485, 23.871], [8.028, 7.888, 19.818], [6.161, 1.21, 19.768], [6.387, 1.276, 21.907], [4.64, 8.923, 23.919], [6.39, 7.777, 23.497], [9.962, 5.589, 18.196], [4.819, 3.45, 16.466], [9.889, 7.781, 23.495], [2.953, 4.976, 18.392], [4.862, 7.77, 19.392], [6.387, 2.528, 23.49], [8.14, 5.115, 22.398], [4.639, 6.482, 23.875], [1.045, 0.784, 18.04], [4.728, 5.309, 20.259], [8.31, 4.065, 16.395], [6.481, 7.231, 11.466], [3.214, 1.441, 16.065], [2.419, 8.735, 13.831], [3.898, 0.475, 10.623], [1.061, 3.612, 16.667], [9.973, 1.756, 15.994], [8.988, 0.524, 17.879], [6.149, 10.368, 18.309], [5.633, 9.773, 13.947], [2.834, 5.205, 11.187], [3.302, 10.261, 18.138], [7.642, 8.288, 15.133], [6.489, 3.905, 14.6], [10.308, 5.582, 15.457]]}, "structure_after_r2SCAN": {"cell_angstrom": [10.5, 10.5, 29.0], "elements": "O Si O Si O O O O O O Si O Si O O O O Si O Si O O O Si O O Si O O O O Si Si Si O O Si O Si O O O O O O O Si Si Si O Si O Si Si O Si O O O O Si O Si Si O O O O O O Si O O Hf O O O O O O O Hf O O Hf O O Hf Hf Hf Hf O O O O O Hf O O O O O Hf O Hf Hf Hf O Hf O Hf Hf O O O Hf O Hf Hf O O O O Hf O O O O O O Hf O O Hf O O Hf O O Hf Hf O O O O Ba Ba Ba O O Ba O O Ag O O Ag Ba Ba", "tags": "100011000101101101011011100110011111000111001110001001111000010000000100112112122211122211122211212112212121122112112112212212222112221121122211111111111111111", "positions_angstrom": [[1.467, 3.448, 9.807], [8.499, 0.38, 6.298], [6.005, 5.307, 7.89], [9.253, 5.872, 6.833], [7.162, 2.979, 11.473], [7.3, 3.63, 9.124], [2.183, 1.842, 8.079], [8.112, 10.235, 7.741], [0.698, 2.908, 6.158], [5.826, 9.232, 9.373], [9.8, 2.844, 7.005], [0.444, 5.824, 9.955], [0.998, 2.031, 9.197], [5.594, 0.103, 7.271], [3.954, 2.801, 11.966], [8.534, 0.63, 11.372], [1.512, 9.627, 7.747], [4.236, 1.187, 11.984], [10.091, 1.973, 8.342], [9.507, 6.54, 9.702], [4.73, 4.108, 9.924], [7.318, 10.379, 5.286], [6.76, 1.056, 9.582], [4.22, 4.339, 11.459], [5.922, 0.898, 12.161], [7.854, 5.862, 6.0], [1.434, 7.113, 5.984], [10.521, 9.689, 12.209], [3.073, 8.61, 9.619], [1.994, 0.681, 5.718], [9.397, 4.352, 7.371], [9.851, 8.155, 12.212], [10.158, 0.639, 11.605], [9.999, 3.406, 12.377], [8.432, 8.16, 13.002], [3.487, 0.513, 13.206], [5.011, 2.874, 6.083], [5.503, 6.865, 5.782], [4.252, 7.87, 5.79], [8.348, 5.538, 10.386], [0.437, 7.105, 12.685], [0.678, 0.941, 10.369], [9.069, 6.907, 8.096], [4.816, 9.271, 5.074], [9.38, 7.892, 10.585], [4.646, 8.671, 11.648], [8.089, 3.909, 10.467], [2.5, 8.381, 8.139], [2.096, 2.129, 6.474], [8.59, 2.023, 6.275], [4.384, 9.394, 10.265], [5.71, 4.23, 5.502], [5.738, 3.947, 8.766], [1.378, 4.742, 10.771], [9.537, 3.289, 10.774], [7.11, 1.37, 11.133], [0.87, 4.259, 12.242], [1.685, 7.072, 7.603], [0.053, 6.23, 5.865], [9.991, 10.393, 5.992], [1.025, 9.971, 6.217], [5.243, 5.172, 12.333], [6.66, 10.376, 8.453], [6.28, 5.552, 6.289], [3.852, 8.416, 7.257], [5.303, 1.534, 5.201], [3.381, 3.003, 6.049], [5.571, 2.79, 7.627], [1.128, 8.597, 5.389], [-0.12, 1.826, 12.728], [5.718, 0.02, 5.648], [2.946, 6.941, 5.298], [4.456, 1.725, 18.431], [8.201, 8.857, 17.914], [6.576, 8.733, 21.491], [1.644, 1.978, 19.108], [1.508, 7.308, 19.088], [6.573, 3.486, 21.492], [1.208, 8.098, 15.474], [8.326, 3.16, 23.303], [8.325, 8.411, 23.304], [4.823, 4.6, 21.786], [1.295, 9.894, 19.673], [4.83, 8.33, 15.09], [10.308, 0.622, 18.872], [10.074, 8.734, 21.487], [1.332, 0.718, 23.25], [8.324, 9.849, 21.777], [1.184, 3.604, 18.048], [2.992, 0.447, 19.126], [8.359, 3.801, 17.853], [10.077, 0.759, 21.296], [4.826, 0.718, 23.25], [3.072, 3.487, 21.493], [6.587, 4.966, 17.566], [10.039, 7.934, 17.71], [4.826, 9.848, 21.778], [4.766, -0.418, 19.762], [1.323, 3.158, 23.31], [9.835, 2.468, 18.232], [6.997, 7.579, 16.821], [6.575, 6.01, 21.301], [3.074, 7.264, 22.882], [8.352, 4.881, 19.644], [3.074, 2.011, 22.878], [5.039, 3.563, 17.885], [10.075, 2.013, 22.878], [8.976, 4.14, 13.298], [1.542, 8.576, 17.33], [1.32, 8.411, 23.304], [1.324, 4.598, 21.785], [10.162, 6.429, 19.209], [3.205, 7.16, 17.227], [3.077, 0.764, 21.29], [8.279, -0.259, 19.59], [3.178, 6.124, 19.042], [4.82, 3.158, 23.306], [6.627, 6.164, 19.244], [4.9, 8.368, 17.079], [10.078, 3.483, 21.491], [8.318, 0.721, 23.248], [1.281, 4.911, 19.667], [1.331, 5.97, 23.254], [1.323, 9.85, 21.777], [6.893, 2.491, 18.436], [3.079, 6.014, 21.298], [3.073, 8.738, 21.496], [10.074, 6.01, 21.3], [8.326, 5.97, 23.256], [8.219, 7.431, 19.399], [6.342, 0.691, 19.148], [6.573, 0.76, 21.292], [4.826, 8.407, 23.304], [6.576, 7.262, 22.882], [10.136, 5.094, 17.672], [4.955, 3.208, 15.967], [10.075, 7.266, 22.88], [3.12, 4.426, 17.879], [5.027, 7.308, 18.921], [6.573, 2.013, 22.876], [8.326, 4.6, 21.783], [4.825, 5.967, 23.26], [1.138, 0.172, 17.293], [4.936, 4.816, 19.656], [8.496, 3.642, 15.925], [6.584, 7.23, 11.497], [3.176, 1.464, 15.679], [2.667, 8.318, 13.437], [3.977, 0.469, 10.515], [1.241, 3.212, 16.086], [9.852, 1.526, 15.495], [9.121, -0.016, 17.264], [6.338, 9.891, 17.647], [5.739, 9.805, 13.867], [2.872, 5.231, 11.143], [3.44, 9.744, 17.447], [7.697, 7.971, 14.927], [6.547, 4.553, 14.702], [10.604, 5.629, 15.088]]}, "run_times": ["melt and quench of 2 cells with the learned potential PET-MAD, 64 runs (159 atoms): 2,078 to 5,082 s each on 4 vCPUs (AMD EPYC, Intel Xeon).", "r²SCAN relaxation, 126 runs (159 atoms): 127 to 819 s each on 16 vCPUs (AMD EPYC, Intel Xeon).", "HSE06 single point, 4 runs (159 atoms): 568 to 1,014 s each on 16 vCPUs (AMD EPYC, Intel Xeon)."]}